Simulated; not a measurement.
{"material": "NiAl(110) on CdF₂(111) (fluorite structure)", "family": "metal films on ceramics with which they would react", "design": {"metal": "NiAl(110)", "substrate": "CdF2(111)"}, "interface": "NiAl(110) on CdF₂(111) (fluorite structure)", "metal_structure": "caesium chloride", "model": "A clean film on a clean face, at 0 K. It is strained to a common cell with at least six of its atoms to a layer, and never to a smaller one or a multiple of that, even where the two lattices match, so it usually meets the face at many different sites. The work of adhesion is the work to part them, or twice the metal's surface energy if that is less. The contact angle follows from it by the Young–Dupré equation.", "method": "r²SCAN+rVV10 with PAW at 450 eV, in the DFT code. The learned potential PET-MAD searched for the face's reconstruction and the film's placing, and DFT relaxed the lowest that it found, with the ceramic's lower half held and the film's outer layers rigid. There is no dipole correction. Each material's crystal and surface energy, and an insulator's band edges, were calculated once beforehand, and aren't among this design's timed runs.", "check_against_measurements": {"summary": "This method failed its check. On 45 pairs that would react, changes in the work of adhesion were 1.3 J/m² from those of liquid drops, mostly read at second hand, where 0.45 was allowed and predicting none gives 0.94. Under half of the large changes had the right sign. The drops' works were divided by 0.78, for temperature. A real drop lies on the products of its reaction, while this film lies on the unreacted crystal. The angle was not scored, and the height and any barrier are unchecked.", "properties": {}}, "known_limit": "The work to part is the strained film's, while the metal's surface energy is the unstrained one. The contact angle, the cap on the work of adhesion and any interface energy therefore mix the two, and may be biased where the strain changes the film's area by over 5%, as it does in this cell. The size of that bias wasn't calculated.", "warnings": ["A barrier below about 1 eV may be no barrier at all, since r²SCAN's Fermi level stops near its own conduction edge, which lies up to 0.8 eV below HSE06's.", "The film is perfectly ordered, and none of its elements is let gather at a face. Its contact angle is only formal."], "work_of_adhesion_J_per_m2": 1.07, "work_to_part_J_per_m2": 1.07, "work_to_part_before_sides_relax_J_per_m2": 2.1, "work_to_part_by_PET_MAD_J_per_m2": 0.94, "given_back_as_sides_relax_J_per_m2": {"film": 0.06, "ceramic": 0.97}, "contact_angle_degrees": 118, "metal_surface_energy_J_per_m2": 2.0, "ceramic_surface_energy_mean_of_both_faces_J_per_m2": 0.61, "first_layer_above_highest_ceramic_atom_angstrom": 1.73, "first_layer_to_nearest_ceramic_atom": {"Al–F": {"least_angstrom": 1.76, "mean_angstrom": 2.27, "film_atoms": 8, "film_atoms_near_the_least": 5, "near_means_within_angstrom": 0.35}, "Al–Cd": {"least_angstrom": 2.92, "mean_angstrom": 3.35, "film_atoms": 8, "film_atoms_near_the_least": 2, "near_means_within_angstrom": 0.35}, "Ni–F": {"least_angstrom": 2.27, "mean_angstrom": 2.85, "film_atoms": 8, "film_atoms_near_the_least": 2, "near_means_within_angstrom": 0.35}, "Ni–Cd": {"least_angstrom": 2.62, "mean_angstrom": 3.27, "film_atoms": 8, "film_atoms_near_the_least": 3, "near_means_within_angstrom": 0.35}}, "in_the_top_angstrom_of_a_cell_of_the_bare_face": "1 F and 1 Cd", "area_angstrom2": 99.7, "film_principal_strains": [0.0676, 0.011], "angle_as_laid_between_film_shortest_in_plane_bond_and_face_shortest_repeat_degrees": 8.9, "k_mesh": [3, 3, 1], "electron_barrier_with_HSE06_edges_eV": 0.18, "ceramic_HSE06_gap_on_its_mesh_eV": 5.28, "barrier_range_over_the_middle_atoms_eV": 1.5, "barrier_definition": "The bulk's HSE06 conduction edge, lined up on the electrostatic potential at the slab's middle atoms, less the slab's r²SCAN+rVV10 Fermi level. The range is the span of those atoms' line-ups. That span is between single sites of a thin, relaxed slab, and isn't the mean's error. In 173 test designs the innermost atoms alone moved the mean by at most about 0.25 eV.", "bulk_HSE06_and_r2SCAN_edges_seconds_on_16_CPUs": 9, "crystals": ["CdF₂ is indexed in Fm-3m, with a = 5.364 Å, as DFT relaxed it. It started from the Crystallography Open Database's entry 9009006, which PET-MAD relaxed first.", "NiAl is indexed in Pm-3m, with a = 2.857 Å, as DFT relaxed it. It started from the Crystallography Open Database's entry 9008802, which PET-MAD relaxed first."], "structure_relaxed_by_PET_MAD": {"cell_angstrom": [[7.586, 6.57, 0.0], [-7.586, 6.57, 0.0], [0.0, 0.0, 27.34]], "elements": ["F", "F", "F", "F", "F", "F", "F", "F", "Cd", "Cd", "Cd", "Cd", "Cd", "Cd", "Cd", "Cd", "F", "F", "F", "F", "F", "F", "F", "F", "F", "F", "F", "F", "F", "F", "F", "F", "Cd", "Cd", "Cd", "Cd", "Cd", "Cd", "Cd", "Cd", "F", "F", "F", "F", "F", "F", "F", "F", "F", "F", "F", "F", "F", "F", "F", "F", "Cd", "Cd", "Cd", "Cd", "Cd", "Cd", "Cd", "Cd", "F", "F", "F", "F", "F", "F", "F", "F", "Al", "Al", "Al", "Al", "Al", "Al", "Al", "Al", "Ni", "Ni", "Ni", "Ni", "Ni", "Ni", "Ni", "Ni", "Al", "Al", "Al", "Al", "Al", "Al", "Al", "Al", "Ni", "Ni", "Ni", "Ni", "Ni", "Ni", "Ni", "Ni", "Al", "Al", "Al", "Al", "Al", "Al", "Al", "Al", "Ni", "Ni", "Ni", "Ni", "Ni", "Ni", "Ni", "Ni", "Al", "Al", "Al", "Al", "Al", "Al", "Al", "Al", "Ni", "Ni", "Ni", "Ni", "Ni", "Ni", "Ni", "Ni"], "positions_angstrom": [[-0.002, 8.758, 5.5], [-5.692, 5.473, 5.5], [1.894, 5.473, 5.5], [3.791, 8.758, 5.5], [-1.899, 5.473, 5.5], [-3.796, 8.758, 5.5], [5.688, 5.473, 5.5], [-0.002, 2.188, 5.5], [-1.899, 7.662, 6.283], [-0.002, 10.948, 6.283], [-0.002, 4.377, 6.283], [1.894, 7.662, 6.283], [-3.796, 4.377, 6.283], [-5.692, 7.662, 6.283], [3.791, 4.377, 6.283], [5.688, 7.662, 6.283], [-3.795, 6.568, 7.06], [-1.899, 9.853, 7.06], [-1.899, 3.282, 7.06], [-0.002, 6.568, 7.06], [1.894, 9.853, 7.06], [-0.002, 13.138, 7.06], [1.894, 3.282, 7.06], [3.791, 6.568, 7.06], [-1.897, 7.664, 8.609], [-0.001, 10.949, 8.609], [-0.001, 4.379, 8.609], [1.896, 7.664, 8.609], [-3.794, 4.379, 8.609], [-5.691, 7.664, 8.609], [3.792, 4.379, 8.609], [5.689, 7.664, 8.609], [-3.793, 6.57, 9.387], [-1.897, 9.855, 9.387], [-1.897, 3.285, 9.387], [-0.0, 6.57, 9.387], [1.897, 9.855, 9.387], [0.0, 0.0, 9.387], [1.897, 3.285, 9.387], [3.793, 6.57, 9.387], [0.128, 8.75, 10.275], [-5.692, 5.498, 10.228], [1.879, 5.422, 10.293], [3.769, 8.851, 10.293], [-1.987, 5.444, 10.264], [-3.872, 8.732, 10.248], [5.788, 5.475, 10.259], [-0.001, 2.182, 10.149], [-3.799, 6.627, 12.327], [-1.85, 9.74, 11.67], [-1.781, 3.114, 12.114], [-0.158, 6.556, 11.849], [1.993, 10.102, 12.248], [0.02, 13.282, 12.478], [1.618, 3.291, 12.239], [3.884, 6.583, 11.691], [0.106, 8.785, 12.528], [-5.88, 5.464, 13.467], [1.924, 5.487, 12.55], [3.779, 8.688, 12.536], [-2.037, 5.358, 12.468], [-3.786, 8.922, 12.427], [5.733, 5.403, 12.48], [-0.056, 2.277, 13.557], [-1.701, 8.342, 14.006], [-0.361, 10.747, 13.635], [-0.471, 5.131, 14.007], [1.927, 7.596, 13.236], [-3.338, 3.935, 13.942], [-4.732, 8.443, 14.298], [3.865, 4.415, 13.344], [5.002, 6.944, 14.057], [-3.442, 17.011, 15.743], [3.186, 14.355, 15.872], [0.376, 13.672, 15.871], [-0.529, 17.87, 15.76], [-1.526, 21.895, 15.747], [2.286, 18.641, 15.946], [-6.252, 16.221, 15.899], [-2.48, 12.951, 15.763], [-4.479, 14.54, 16.039], [-5.378, 18.608, 16.0], [-0.594, 11.254, 15.951], [-1.358, 15.434, 15.985], [-2.531, 19.402, 16.123], [1.195, 16.179, 16.012], [0.514, 20.381, 16.04], [4.272, 17.15, 16.008], [-2.928, 14.982, 17.798], [-3.928, 19.026, 17.906], [-6.781, 18.224, 17.878], [-0.092, 15.778, 17.916], [-1.021, 19.901, 17.837], [2.758, 16.595, 17.811], [1.805, 20.719, 17.925], [5.606, 17.436, 17.861], [-4.821, 16.633, 17.859], [1.788, 14.134, 17.85], [-1.07, 13.318, 17.826], [-1.984, 17.406, 17.79], [-2.945, 21.543, 17.767], [0.826, 18.228, 17.86], [-0.129, 22.342, 17.838], [3.731, 19.114, 17.855], [-3.42, 17.016, 19.819], [3.218, 14.552, 19.819], [0.373, 13.731, 19.819], [-0.575, 17.837, 19.819], [-1.524, 21.944, 19.819], [2.27, 18.659, 19.819], [-6.265, 16.195, 19.819], [-2.472, 12.91, 19.819], [-4.368, 14.552, 19.819], [-5.317, 18.658, 19.819], [-0.575, 11.267, 19.819], [-1.524, 15.374, 19.819], [-2.472, 19.48, 19.819], [1.321, 16.195, 19.819], [0.373, 20.301, 19.819], [4.166, 17.016, 19.819], [-2.946, 14.963, 21.84], [-3.894, 19.069, 21.84], [-6.739, 18.248, 21.84], [-0.101, 15.784, 21.84], [-1.049, 19.89, 21.84], [2.744, 16.605, 21.84], [1.796, 20.712, 21.84], [5.589, 17.427, 21.84], [-4.843, 16.605, 21.84], [1.796, 14.142, 21.84], [-1.049, 13.32, 21.84], [-1.998, 17.427, 21.84], [-2.946, 21.533, 21.84], [0.847, 18.248, 21.84], [-0.101, 22.354, 21.84], [3.692, 19.069, 21.84]]}, "structure_relaxed_by_DFT": {"cell_angstrom": [[7.586, 6.57, 0.0], [-7.586, 6.57, 0.0], [0.0, 0.0, 27.34]], "elements": ["F", "F", "F", "F", "F", "F", "F", "F", "Cd", "Cd", "Cd", "Cd", "Cd", "Cd", "Cd", "Cd", "F", "F", "F", "F", "F", "F", "F", "F", "F", "F", "F", "F", "F", "F", "F", "F", "Cd", "Cd", "Cd", "Cd", "Cd", "Cd", "Cd", "Cd", "F", "F", "F", "F", "F", "F", "F", "F", "F", "F", "F", "F", "F", "F", "F", "F", "Cd", "Cd", "Cd", "Cd", "Cd", "Cd", "Cd", "Cd", "F", "F", "F", "F", "F", "F", "F", "F", "Al", "Al", "Al", "Al", "Al", "Al", "Al", "Al", "Ni", "Ni", "Ni", "Ni", "Ni", "Ni", "Ni", "Ni", "Al", "Al", "Al", "Al", "Al", "Al", "Al", "Al", "Ni", "Ni", "Ni", "Ni", "Ni", "Ni", "Ni", "Ni", "Al", "Al", "Al", "Al", "Al", "Al", "Al", "Al", "Ni", "Ni", "Ni", "Ni", "Ni", "Ni", "Ni", "Ni", "Al", "Al", "Al", "Al", "Al", "Al", "Al", "Al", "Ni", "Ni", "Ni", "Ni", "Ni", "Ni", "Ni", "Ni"], "positions_angstrom": [[-0.002, 8.758, 5.5], [-5.692, 5.473, 5.5], [1.894, 5.473, 5.5], [3.791, 8.758, 5.5], [-1.899, 5.473, 5.5], [-3.796, 8.758, 5.5], [5.688, 5.473, 5.5], [-0.002, 2.188, 5.5], [-1.899, 7.662, 6.283], [-0.002, 10.948, 6.283], [-0.002, 4.377, 6.283], [1.894, 7.662, 6.283], [-3.796, 4.377, 6.283], [-5.692, 7.662, 6.283], [3.791, 4.377, 6.283], [5.688, 7.662, 6.283], [-3.795, 6.568, 7.06], [-1.899, 9.853, 7.06], [-1.899, 3.282, 7.06], [-0.002, 6.568, 7.06], [1.894, 9.853, 7.06], [-0.002, 13.138, 7.06], [1.894, 3.282, 7.06], [3.791, 6.568, 7.06], [-1.897, 7.664, 8.609], [-0.001, 10.949, 8.609], [-0.001, 4.379, 8.609], [1.896, 7.664, 8.609], [-3.794, 4.379, 8.609], [-5.691, 7.664, 8.609], [3.792, 4.379, 8.609], [5.689, 7.664, 8.609], [-3.793, 6.57, 9.387], [-1.897, 9.855, 9.387], [-1.897, 3.285, 9.387], [0.0, 6.57, 9.387], [1.897, 9.855, 9.387], [0.0, 0.0, 9.387], [1.897, 3.285, 9.387], [3.793, 6.57, 9.387], [0.097, 8.757, 10.164], [-5.708, 5.507, 10.151], [1.844, 5.438, 10.321], [3.779, 8.781, 10.214], [-1.965, 5.411, 10.165], [-3.829, 8.771, 10.119], [5.762, 5.471, 10.128], [0.007, 2.185, 10.076], [-3.808, 6.615, 11.866], [-1.805, 9.78, 11.574], [-1.795, 3.094, 11.896], [-0.32, 6.66, 11.74], [1.987, 10.08, 11.914], [0.032, 13.266, 12.082], [1.742, 3.21, 11.982], [3.916, 6.471, 11.634], [0.131, 8.77, 12.452], [-5.826, 5.474, 13.151], [1.977, 5.388, 12.678], [3.813, 8.637, 12.483], [-2.06, 5.418, 12.407], [-3.708, 8.889, 12.305], [5.782, 5.376, 12.358], [-0.03, 2.245, 13.257], [-1.833, 8.411, 13.747], [-0.289, 10.768, 13.478], [-0.357, 4.785, 13.655], [1.928, 7.597, 12.904], [-3.443, 4.02, 13.666], [-4.808, 8.016, 13.91], [4.051, 4.256, 13.406], [5.101, 6.92, 13.843], [-3.473, 17.025, 15.479], [3.133, 14.445, 15.624], [0.342, 13.689, 15.606], [-0.581, 17.918, 15.471], [-1.593, 21.875, 15.498], [2.207, 18.67, 15.619], [-6.278, 16.204, 15.622], [-2.51, 12.982, 15.558], [-4.515, 14.548, 15.744], [-5.441, 18.592, 15.744], [-0.601, 11.27, 15.684], [-1.4, 15.459, 15.711], [-2.527, 19.434, 15.804], [1.174, 16.169, 15.754], [0.419, 20.386, 15.729], [4.168, 17.125, 15.656], [-2.974, 14.996, 17.505], [-3.961, 19.042, 17.586], [-6.823, 18.23, 17.603], [-0.138, 15.794, 17.63], [-1.066, 19.914, 17.555], [2.723, 16.626, 17.518], [1.748, 20.721, 17.625], [5.536, 17.436, 17.536], [-4.868, 16.641, 17.575], [1.736, 14.131, 17.569], [-1.102, 13.334, 17.548], [-2.023, 17.416, 17.511], [-2.988, 21.542, 17.504], [0.778, 18.236, 17.56], [-0.176, 22.37, 17.534], [3.665, 19.119, 17.547], [-3.467, 17.029, 19.516], [3.171, 14.565, 19.516], [0.326, 13.744, 19.516], [-0.622, 17.85, 19.516], [-1.571, 21.956, 19.516], [2.222, 18.672, 19.516], [-6.312, 16.208, 19.516], [-2.519, 12.923, 19.516], [-4.416, 14.565, 19.516], [-5.364, 18.671, 19.516], [-0.622, 11.28, 19.516], [-1.571, 15.386, 19.516], [-2.519, 19.493, 19.516], [1.274, 16.208, 19.516], [0.326, 20.314, 19.516], [4.119, 17.029, 19.516], [-2.993, 14.976, 21.536], [-3.942, 19.082, 21.536], [-6.786, 18.261, 21.536], [-0.148, 15.797, 21.536], [-1.097, 19.903, 21.536], [2.697, 16.618, 21.536], [1.748, 20.724, 21.536], [5.542, 17.44, 21.536], [-4.89, 16.618, 21.536], [1.748, 14.155, 21.536], [-1.097, 13.333, 21.536], [-2.045, 17.44, 21.536], [-2.993, 21.546, 21.536], [0.8, 18.261, 21.536], [-0.148, 22.367, 21.536], [3.645, 19.082, 21.536]]}, "notes_on_the_results": {"warnings": ["The ceramic's top, from which the height is taken, is at its highest F, and 0.64 Å above the bare face's. Of the atoms in its outer 1 Å, 7 of 8 F have risen by 0.13 to 0.64 Å, 3 of 8 Cd have risen by 0.19 to 0.77 Å, 1 of 8 F has sunk by 0.37 Å and 2 of 8 Cd have sunk by 0.13 to 0.18 Å. The rest have kept their heights within 0.1 Å.", "By PET-MAD's energies of known phases, these two would react, by 0.44 eV an atom. This is their contact before any new phase has grown."]}, "run_times": ["search of a film's placings with PET-MAD (136 atoms): 231 s on 16 vCPUs (AMD EPYC).", "r²SCAN+rVV10 relaxation of a slab, 5 runs (64 to 136 atoms): 32 to 1,201 s each on 16 vCPUs (AMD EPYC, Intel Xeon).", "r²SCAN+rVV10 levels of a slab (136 atoms): 116 s on 16 vCPUs (Intel Xeon)."]}